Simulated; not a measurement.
{"formula": "Ga0.633As0.367P", "space_group": "F-43m", "property": "random alloy", "of": {"alloy": "Ga1-xAsxP", "x": 0.367}, "method": {"name": "r²SCAN on a special quasirandom cell of 60 atoms, at 0 K and without the entropy of mixing; the gap is HSE06's without spin–orbit coupling, from that cell's highest filled level to its lowest empty one", "program": "The DFT code, and icet 4.0 for the arrangement", "known_error": "In our tests on 27 semiconductors to which it gave under 1 eV, HSE06 missed the measured gap by 0.2 eV on average."}, "notes": ["The gap is that of one small arrangement, whose outermost levels may lie on a few atoms, so it can differ in a larger cell.", "Neither end member was found to have moments, and the cell was calculated without spin.", "The distances are means over each shared site's 4 nearest atoms in the structure that is given, and leave out any bond that the cell has formed since."], "caution": "Some of these results are doubtful; see the notes after them.", "values": {"band_gap_eV": 0.48, "mixing_energy_meV_per_atom": -0.7, "interaction_parameter_eV_per_shared_site": -0.006, "formation_energy_eV_per_atom": -0.122, "density_g_per_cm3": 4.02, "volume_Å3_per_atom": 21.19, "volume_above_vegards_law_percent": -1.9, "mean_lengths_of_the_given_structures_bonds_Å": {"Ga–P": 2.38, "As–P": 2.53}}, "structure": {"cell": {"a": 5.549}, "sites": [[{"Ga": 0.633, "As": 0.367}, "4a", 0, 0, 0], ["P", "4c", 0.25, 0.25, 0.25]], "relaxed_in": "r²SCAN", "starting_structure": "one between the relaxed GaP and AsP, both begun in the structure of GaP, which is a measured one from the Crystallography Open Database"}, "ground_state": {"method": "r²SCAN", "program": "dft", "energy_above_hull_meV_per_atom": 211}, "notes_on_the_results": {"notes": ["The cell didn't keep the structure that is given, since its atoms moved up to 0.9 Å from their sites and it was strained by 7%, so its values are those of a distorted form.", "By a learned potential, AsP would distort in this structure and gain 386 meV per atom. Its energy and volume leave that out, while the alloy's cell was free to distort, so the mixing energy may be too low, and the departure from Vegard's law may be the distortion's.", "Among measured and predicted phases the hull is of GaP (F-43m), As and P, and lies 212 meV per atom below the end members in this structure, from which the mixing energy is taken.", "The structure is the supercell's average, in GaP's symmetry, and the atoms lie up to 0.90 Å from its sites. A learned potential took the relaxation's first steps, and DFT finished it.", "The formation energy is relative to α-Ga, black As (not its usual form) and black P (measured enthalpies usually start from red P or else from white P, which lies higher)."]}, "run_times": {"this_property": ["r²SCAN single point, 2 runs (2 atoms): 5 s (1,024 k-points) and 6 s (6×6×6 k-mesh, spin-polarised) on 4 vCPUs (Intel Xeon).", "r²SCAN relaxation (2 atoms, 6×6×6 k-mesh, 4 steps): 5 s on 4 vCPUs (Intel Xeon).", "r²SCAN single point with band energies, 3 runs (2 atoms, 6×6×6 k-mesh): from 4 s (bands at 69 k-points) to 5 s (bands at 13 k-points) on 4 vCPUs (Intel Xeon), summing to 13 s.", "The learned potential PET-MAD, first guess at the structure, which DFT may not use (2 atoms): 11 s on 4 vCPUs (AMD EPYC).", "r²SCAN single point, 7 runs: from 4 s (2 atoms, 10×10×10 k-mesh, light settings) to 9 s (4 atoms, 500 k-points, spin-polarised, light settings) on 4 vCPUs (AMD EPYC), summing to 45 s.", "r²SCAN single point (60 atoms, 80 k-points): 2.2 min on 16 vCPUs (AMD EPYC).", "r²SCAN relaxation, 5 runs (2 atoms): from 6 s (9×9×9 k-mesh, 2 steps) to 11 s (16×16×16 k-mesh, 4 steps) on 4 vCPUs (AMD EPYC), summing to 45 s.", "r²SCAN relaxation (60 atoms, 36 k-points, 7 steps): 4.2 min on 16 vCPUs (AMD EPYC).", "r²SCAN single point with band energies (2 atoms, 1,024 k-points, bands at 145 k-points): 6 s on 4 vCPUs (AMD EPYC).", "r²SCAN single point with band energies, 4 runs (60 atoms, 3×3×3 k-mesh): from 68 s (bands at 15 k-points) to 3.4 min (bands at 97 k-points) on 16 vCPUs (AMD EPYC), summing to 8.1 min.", "The learned potential PET-MAD, relaxations of the shaken end members, with the choice of their supercell (60 atoms): 2.6 min on 4 vCPUs (AMD EPYC).", "icet and the learned potential PET-MAD, search for a special quasirandom structure, and its relaxation to start DFT from (60 atoms): 2.0 min on 4 vCPUs (AMD EPYC).", "r²SCAN relaxation, unconverged (60 atoms, 36 k-points, 6 steps): 5.0 min on 16 vCPUs (AMD EPYC).", "HSE06 single point with band energies, 2 runs (60 atoms, 8 k-points): 2.9 min (bands at 3 k-points) and 6.0 min (bands at 14 k-points) on 32 vCPUs (AMD EPYC).", "Together these used 10 vCPU-hours.", "Its runs, timed or not, include those on its pure end members."]}}